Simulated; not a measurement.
{"material": "Fm-3m Pd(111) on Pm-3m VIr₃(111)", "family": "joints between two conductors", "design": {"substrate": "VIr3", "film": "Pd", "fit": 1}, "method": "One abrupt interface between two stoichiometric slabs in vacuum, at 0 K, with the film strained to the substrate. Indices are on the axes of each space group's standard setting. Each crystal was relaxed beforehand in r²SCAN+rVV10 in VASP. The learned potential PET-MAD ranked its faces and endings, and with D3 chose the arrangement, and but for magnetic metals and some other magnets set the film's thinning and inner displacements and each slab's far face, which DFT holds as they are. r²SCAN+rVV10 in our DFT code (PAW, 480 eV, dipole correction) relaxed up to 6 Å on each side of the interface, and the same atoms of each slab alone, for up to three pairs of endings. The values are those of the pair with the highest work of separation less the cost of its two cuts, which is the potential's less what the bare slabs gain in DFT.", "check_against_measurements": {"summary": "The works were compared with published values for 30 pairs. The 6 pairs of solid elements, whose values rest on estimated surface energies, were 0.27 J/m² off (root mean square), but the 24 of a metal on a carbide, nitride or boride, mostly measured as liquid drops and then raised by 28% (the median by which the solid metals' calculated surface energies exceed their liquids' measured surface tensions), were 1.3 J/m² too high on average, and their differences hardly beat predicting none (1.15 against 1.26 J/m²). The work functions of 41 faces, nearly all of elements, were 0.31 eV off, and 0.11 eV too low on average. Works between other compounds, and the distance, are unchecked. About a fifth of the library was added after this comparison: most of its magnets, ordered alloys and semimetals, every crystal of over 24 atoms, and those with Pr, Nd or a noble gas.", "properties": {"work of separation": {"bar": "missed, with an error in a change of 1.18 J/m², against a bar of 0.45 and 1.44 for predicting no change", "least_change_taken_as_resolved": "1.45 J/m²"}, "contact potential": {"bar": "missed, with an error in a change of 0.41 eV, against a bar of 0.30 and 0.82 for predicting no change", "least_change_taken_as_resolved": "0.45 eV"}}}, "warnings": ["Nothing tests how far the two crystals would react in time, or whether this interface could be grown. Other faces, endings or oxygen contents can give very different values."], "substrate": {"formula": "VIr3", "space_group": "Pm-3m", "lattice_lengths_A": [3.8, 3.8, 3.8], "face": "(111)", "cells_in_the_ending": 1, "outer_planes_before_relaxing": "VIr₃, VIr₃ at 2.2 Å", "on_the_relaxed_bare_face": "each element's outermost atom lies at a depth of 0.0 Å for Ir and 0.1 Å for V", "bare_work_function_eV": 5.49}, "film": {"formula": "Pd", "space_group": "Fm-3m", "lattice_lengths_A": [3.897, 3.897, 3.897], "face": "(111)", "cells_in_the_ending": 1, "outer_planes_before_relaxing": "Pd, Pd at 2.3 Å", "note": "The lattice lengths are the unstrained crystal's, and the bare levels the strained film's.", "bare_work_function_eV": 5.39}, "fit": "4 cells of Pd(111) on 1 of VIr₃(111), with [01-1] along [10-1], in 25.0 Å² and 48 atoms; the film is strained by −2.5% and −2.5% in the plane and +2.7% along its normal", "values": {"work_of_separation_J_per_m2": 4.74, "shortest_distance_across_A": 2.69, "contact_potential_eV": -0.1}, "standard_errors": {}, "definitions": {"work_of_separation_J_per_m2": "The energy to part the interface into two relaxed slabs, with the film still strained.", "shortest_distance_across_A": "The shortest distance between an atom of the substrate and one of the film.", "contact_potential_eV": "The film's work function less the substrate's, on the bare faces that join."}, "search": ["the learned potential PET-MAD, with D3's dispersion, relaxed 32 placings, and has a work of separation of 5.17 J/m² for this one", "VIr₃ ends, before relaxing and in one cell of its face, in VIr₃, VIr₃ at 2.2 Å"], "other_endings": [], "bonding": "shortest distance across 2.69 Å (Pd–V, the film's atom first); contacts within 1.17 times their covalent radii and 0.7 Å of both atoms' shortest: Pd–V 12.0 per nm² at 2.69 Å, Pd–Ir 36.0 per nm² at 2.73–2.75 Å", "structure": {"cell_A": [[5.374, 0.0, 0.0], [-2.687, 4.654, 0.0], [0.0, 0.0, 38.4]], "symbols": "V Ir Ir Ir V Ir Ir Ir V Ir Ir Ir V Ir Ir Ir V Ir Ir Ir V Ir Ir Ir Pd Pd Pd Pd Pd Pd Pd Pd Pd Pd Pd Pd Pd Pd Pd Pd Pd Pd Pd Pd Pd Pd Pd Pd", "substrate_atoms": 24, "positions_from_the_learned_potential_A": [[2.69, 1.55, 6.98], [-1.31, 3.86, 6.92], [0.0, 1.59, 6.92], [1.32, 3.86, 6.92], [-0.0, 3.1, 8.96], [4.03, 0.77, 9.05], [2.69, 3.11, 9.05], [1.34, 0.77, 9.05], [-2.68, 4.65, 11.3], [1.34, 2.32, 11.25], [2.69, 0.0, 11.25], [4.03, 2.33, 11.25], [2.69, 1.55, 13.39], [-1.35, 3.88, 13.44], [-0.0, 1.55, 13.44], [1.34, 3.88, 13.44], [0.0, 3.1, 15.71], [4.03, 0.78, 15.63], [2.69, 3.1, 15.63], [1.35, 0.78, 15.63], [-2.68, 4.65, 17.8], [1.34, 2.33, 17.79], [0.0, 4.64, 17.78], [-1.33, 2.33, 17.79], [-1.34, 2.33, 31.48], [-1.33, 3.88, 29.17], [1.35, 0.78, 26.88], [-1.34, 2.33, 24.6], [-1.34, 3.88, 22.3], [2.69, 3.12, 20.0], [2.69, 0.01, 31.48], [2.7, 1.55, 29.17], [2.69, 3.11, 26.88], [2.69, 0.0, 24.6], [2.69, 1.55, 22.31], [1.34, 0.77, 20.0], [1.35, 2.33, 31.48], [1.35, 3.88, 29.17], [4.03, 0.78, 26.88], [1.35, 2.33, 24.6], [1.35, 3.88, 22.3], [0.01, 3.1, 20.03], [0.01, 0.01, 31.48], [0.01, 1.55, 29.17], [0.0, 3.11, 26.88], [0.0, 0.0, 24.6], [0.0, 1.55, 22.3], [4.05, 0.77, 19.99]], "relaxed_positions_A": [[2.69, 1.55, 6.98], [-1.31, 3.86, 6.92], [0.0, 1.59, 6.92], [1.32, 3.86, 6.92], [-0.0, 3.1, 8.96], [4.03, 0.77, 9.05], [2.69, 3.11, 9.05], [1.34, 0.77, 9.05], [-2.68, 4.65, 11.3], [1.34, 2.32, 11.25], [2.69, 0.0, 11.25], [4.03, 2.33, 11.25], [2.69, 1.55, 13.39], [-1.34, 3.88, 13.44], [0.0, 1.55, 13.44], [1.35, 3.88, 13.44], [-0.0, 3.11, 15.72], [4.04, 0.77, 15.64], [2.69, 3.11, 15.64], [1.34, 0.77, 15.64], [-2.68, 4.65, 17.81], [1.33, 2.33, 17.77], [-0.0, 4.64, 17.77], [-1.34, 2.34, 17.77], [-1.36, 2.34, 31.54], [-1.36, 3.89, 29.23], [1.33, 0.79, 26.94], [-1.33, 2.33, 24.64], [-1.33, 3.87, 22.33], [2.69, 3.12, 20.01], [2.67, 0.01, 31.54], [2.67, 1.56, 29.23], [2.67, 3.12, 26.94], [2.7, -0.0, 24.64], [2.7, 1.55, 22.34], [1.34, 0.77, 20.01], [1.33, 2.34, 31.54], [1.33, 3.89, 29.23], [4.01, 0.79, 26.94], [1.35, 2.32, 24.64], [1.36, 3.87, 22.32], [0.01, 3.1, 20.05], [-0.01, 0.01, 31.54], [-0.01, 1.56, 29.23], [-0.02, 3.12, 26.94], [0.01, -0.0, 24.63], [0.01, 1.55, 22.32], [4.05, 0.77, 20.01]], "largest_force_eV_per_A": 0.022}, "run_times": ["structure search with the learned potential PET-MAD and D3 (48 atoms): 92 s on 16 vCPUs (AMD EPYC).", "r²SCAN+rVV10 relaxation of a slab in our DFT code, 3 runs (24 to 48 atoms): 54 to 149 s each on 16 vCPUs (AMD EPYC, Intel Xeon).", "r²SCAN+rVV10 single point of a slab in our DFT code, 3 runs (24 to 48 atoms): 44 to 157 s each on 16 vCPUs (AMD EPYC)."]}